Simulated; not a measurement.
{"formula": "NdRh2P2", "space_group": "P4/nmm", "property": "orbital make-up of the electronic states", "method": {"name": "r²SCAN, with Löwdin's projections of the states", "program": "our DFT code", "known_error": "In our tests on 61 crystals, our DFT code and VASP agreed within 0.05 eV on a centre and 1 point on a share nine times in ten, but another choice of orbitals often changes a share by 10 to 60% of itself, and typically moves a centre by 0.1 eV, or by 0.3 for an early metal's d and 0.7 for a metal's p."}, "notes": ["Our DFT code projects the states on free atoms' orbitals, made orthogonal by Löwdin's method, and our own script averages over energy, so counts and shares are approximate.", "A shell's centre is the mean energy of the middle 80% of its filled states, over all its element's atoms, and its marks are the means around their 10% and 90% points. Its count includes its share of the bonds, so a formally empty shell has one too.", "Energies are from the Fermi level, and states are counted down to −12 eV, or −17 for Nd 5d and P 3p. A shell may have gaps between its marks, so its centre is a mean and needn't be a level. Weight in a distant band can pull a mark far out, and the centre too.", "Densities of states are of both spins, and are converged to about 5%, except beside narrow peaks and in dips. Those at the Fermi level are averaged over about 0.1 eV, so beside a steep edge they take in its tail.", "The rest of the states lies in shells that aren't named, such as most elements' outer s, or in no orbital, as between the atoms. Most metals' empty p shells aren't projected on, so their neighbours' counts and shares take in part of that weight.", "The d shell of Nd is wide enough to take in part of the neighbours' states, so its weight in the filled states and at the Fermi level can be too high.", "The remaining notes are on the crystal's structure and ground state.", "Nd is calculated as trivalent, with its 4f electrons held in the core, so their moment and levels are left out. Its PAW file is pslibrary's, regenerated with an added f projector that was set by agreement with VASP."], "caution": "The crystal's structure or ground state is in some doubt; see the notes after the results.", "structure": {"origin_choice": 2, "cell": {"a": 4.158, "c": 9.539}, "sites": [["Nd", "2c", 0.25, 0.25, 0.2582], ["Rh", "2a", 0.75, 0.25, 0], ["Rh", "2c", 0.25, 0.25, 0.6108], ["P", "2b", 0.75, 0.25, 0.5], ["P", "2c", 0.25, 0.25, 0.862]], "relaxed_in": "r²SCAN", "starting_structure": "a calculated one from the Materials Project"}, "values": {"filled_shells": {"Nd 5d": {"electrons_per_atom": 2.3, "centre_eV": -2.98, "lower_mark_eV": null, "upper_mark_eV": -0.5}, "Rh 4d": {"electrons_per_atom": 8.3, "centre_eV": -3.41, "lower_mark_eV": -6.0, "upper_mark_eV": -1.4}, "P 3p": {"electrons_per_atom": 3.5, "centre_eV": -4.64, "lower_mark_eV": -6.8, "upper_mark_eV": -1.2}}, "states_at_the_fermi_level_per_eV_per_atom": 0.45, "mean_states_per_eV_per_atom_in_ranges_from_the_fermi_level": {"−1.5 to 0 eV": 0.51, "−0.3 to 0 eV": 0.48, "0 to 0.3 eV": 0.47, "0 to 1.5 eV": 0.36}, "shares_at_the_fermi_level_percent": {"Rh 4d": 47, "Nd 5d": 23, "P 3p": 22, "the rest": 9}, "states_at_the_fermi_level_per_eV_per_atom_of_its_element": {"Nd 5d": 0.53, "Rh 4d": 0.53, "P 3p": 0.25}}, "ground_state": {"method": "r²SCAN", "program": "our DFT code", "energy_above_hull_meV_per_atom": 8, "magnetic_order_without_4f_moments": "none"}, "notes_on_the_results": {"notes": ["Part of Nd 5d lies far down, among the s bands, which pull its lower mark down to −9.0 eV, so that isn't given as a value.", "Within 1.5 eV of the Fermi level the density of states, per eV and atom and averaged over about 0.1 eV, is highest (0.72) at −1.35 eV. Within 1.5 eV of the Fermi level it is lowest (0.25) at +1.35 eV.", "The remaining notes are on the crystal's structure and ground state.", "Learned potentials relaxed some other structures of this formula and put them higher, and DFT didn't calculate them, so one may still be lower."]}, "run_times": {"this_property": ["Our DFT code, r²SCAN single point with density of states (10 atoms, 324 k-points, 1,792-point k-mesh for the density of states): 16 s on 16 vCPUs (AMD EPYC)."]}}